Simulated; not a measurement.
{"formula": "CsCuHfS3", "space_group": "Cmcm", "property": "band gap", "method": {"name": "HSE06, without phonons or spin–orbit coupling, but for the values that name the coupling", "program": "our DFT code", "known_error": "In our tests on nine compounds of Cu with an early transition metal, HSE06 was usually too wide, by 0.3 eV on average, and in two such oxides of Ag it was within 0.25."}, "notes": ["The change that spin–orbit coupling makes to the gap is from HSE06 made self-consistent with it.", "Coordinates of k are in the reciprocal axes of the conventional cell."], "values": {"band_gap_eV": 1.67, "gap_type": "direct", "valence_top_at": "Γ", "conduction_bottom_at": "Γ", "least_direct_gap_eV": 1.67, "band_gap_with_spin_orbit_eV": 1.67, "least_direct_gap_with_spin_orbit_eV": 1.67}, "measured": ["Measured: band gap 1.7 eV (powder, diffuse reflectance)."], "structure": {"cell": {"a": 3.758, "b": 15.514, "c": 9.802}, "sites": [["Cs", "4c", 0, 0.2577, 0.25], ["Cu", "4c", 0, 0.535, 0.25], ["Hf", "4a", 0, 0, 0], ["S", "4c", 0, 0.9466, 0.25], ["S", "8f", 0, 0.3907, 0.5496]], "relaxed_in": "r²SCAN", "starting_structure": "a calculated one, made by putting other elements into a structure from the Materials Project or the Crystallography Open Database and relaxing it with the learned potential PET-OMat"}, "ground_state": {"method": "r²SCAN", "program": "our DFT code", "energy_above_hull_meV_per_atom": 0, "band_gap_eV": 1.0, "band_gap_with_spin_orbit_eV": 1.0, "magnetic_order": "none"}, "repeats": [{"of": "relaxation and ground state", "report": ["VASP relaxed CsCuHfS₃ again in r²SCAN, from our DFT code's structure but with its own starting spins, with VASP's own PAW files and energies of the elements. Our DFT code's values are in brackets.", "It has space group Cmcm, with a = 3.755 Å (3.758 Å), b = 15.511 Å (15.514 Å), c = 9.789 Å (9.802 Å), and no atom shifted by more than 0.002 Å within the cell.", "Formation energy: −1.496 eV per atom (−1.488).", "Volume: 23.76 Å³ per atom (23.81).", "Gap in HSE06: 1.63 eV (1.67).", "Gap in r²SCAN: 0.99 eV (1.00).", "For the gap, VASP ran HSE06 on a coarse k-mesh. Its gap is corrected by the change in our DFT code's from that mesh to the ground state's, which is under 0.01 eV."], "run_times": {"this_calculation": ["The learned potential PET-OMat, finite-difference Hessian to precondition DFT's relaxation (12 atoms): 12 s on 4 vCPUs (Intel Xeon).", "Our DFT code, HSE06 single point with band energies (12 atoms, 10 k-points, bands at 2 k-points): 28 s on 16 vCPUs (AMD EPYC)."]}}], "notes_on_the_results": {"notes": ["The conduction bands are as low at the zone-boundary point k = (0, 1, 0), to within 0.01 eV."]}, "run_times": {"this_property": ["Our DFT code, HSE06 single point with band energies (12 atoms, 81 k-points, bands at 5 k-points): 22 s on 16 vCPUs (AMD EPYC).", "Our DFT code, HSE06 single point (12 atoms, 20 k-points): 13 s on 16 vCPUs (Intel Xeon).", "Our DFT code, HSE06+SOC single point (12 atoms, 20 k-points): 61 s on 16 vCPUs (AMD EPYC).", "Together these used 26 vCPU-minutes."]}}